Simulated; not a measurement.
{"formula": "HfFeP", "space_group": "Pnma", "property": "surface energy and work function", "of": {"face": "(0 0 1)", "termination": "Fe, with P at 0.46 Å beneath it as cut"}, "method": {"name": "r²SCAN on a slab", "program": "dft", "known_error": "In our r²SCAN tests on four faces of Fe and Ni, work functions were 0.25 to 1.0 eV too low, and Fe's mean surface energy matched measurement; other magnets' are untested."}, "notes": ["The slab was started in the crystal's magnetic order, and no other was tried at the face.", "The surface stress is rough: in our test on one face of a metal, it went from 0.8 to 1.9 N/m with the mesh and the thickness.", "The moments are sizes, for each element's outermost atoms, however deep those lie. Each is within a sphere whose radius is about 0.4 of its atom's shortest bond, so a change in that bond at the face changes the value by that alone.", "The slab is bare and stoichiometric. A learned potential (PET-OMat) chose its cut and starting positions, from which r²SCAN relaxed it. A reconstruction may have been missed, and no other thickness was tried.", "The values leave out spin–orbit coupling.", "The remaining notes are on the crystal's structure and ground state.", "r²SCAN puts the magnetic metals Cr, Fe and Co too low in energy beside many of their compounds, so one that has been made can seem unstable, most of all where that element is among its competing phases.", "r²SCAN can give a metal moments that are too large, or that the real one lacks, and can choose the wrong order."], "structure": {"cell": {"a": 6.339, "b": 3.553, "c": 7.484}, "sites": [["Hf", "4c", 0.032, 0.25, 0.1732], ["Fe", "4c", 0.1334, 0.25, 0.5642], ["P", "4c", 0.2677, 0.25, 0.8746]], "relaxed_in": "r²SCAN", "starting_structure": "a calculated one from the Materials Project", "slab": {"atoms": 24, "thickness_A": 15.0, "surface_cell": {"a": 3.55, "b": 6.34, "gamma": 90.0}}}, "values": {"surface_energy_J_per_m2": 1.98, "work_function_eV": 4.12, "tensile_surface_stress_averaged_over_directions_N_per_m": 1.0, "outer_atoms_move_out_from_slab_middle_A": {"Fe": -0.08}, "moment_within_spheres_of_topmost_atoms_μB": {"Fe": 2.76}, "their_moment_within_spheres_in_the_crystal_μB": {"Fe": 2.13}}, "ground_state": {"method": "r²SCAN", "program": "dft", "energy_above_hull_meV_per_atom": 19, "magnetic_order": "antiferromagnetic"}, "notes_on_the_results": {"notes": ["The cut breaks 17.8 Fe–P (2.36 Å), 17.8 Hf–Fe (3.00 to 3.09 Å), 8.9 Fe–Fe (2.63 Å), 8.9 Hf–Hf (3.17 Å) and 8.9 Hf–P (2.69 Å) bonds per nm², for the two new faces together.", "The remaining notes are on the crystal's structure and ground state.", "The crystal lies 19 meV per atom above another structure of this formula, one built by analogy with a form of HfRuP, in space group P-62m."]}, "run_times": {"this_property": ["The learned potential PET-OMat, first guess at the structure, which DFT may not use (12 atoms): 9 s on 4 vCPUs (AMD EPYC).", "The learned potential PET-OMat, screening and relaxations of candidate slabs, 4 runs (at most 96 atoms): from 54 s (1 face) to 3.5 min (13 faces) on 16 vCPUs (AMD EPYC), summing to 6.4 min.", "r²SCAN relaxation in a fixed cell, 4 runs (spin-polarised, cell with vacuum): from 79 s (24 atoms, 66 k-points, 6 steps) to 6.5 min (48 atoms, 33 k-points, 6 steps) on 16 vCPUs (AMD EPYC), summing to 13 min.", "r²SCAN single point, 8 runs (spin-polarised): from 64 s (12 atoms, 1,296 k-points) to 7.2 min (48 atoms, 64 k-points, cell with vacuum) on 16 vCPUs (AMD EPYC), summing to 21 min.", "Together these used 11 vCPU-hours.", "These runs were for 4 cuts of its faces together."]}}